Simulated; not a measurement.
{"molecule": "n-C6H14", "what": "How hexane ionises, takes up an electron and breaks into ions, in the gas", "formula": "C6H14", "smiles": "CCCCCC", "about": "Each species is calculated as one molecule in vacuum, in its lowest form found. Molecules are chosen to fill series, and some have never been made.", "series": ["The ions of alkanes, in the gas", "Ions by the loss of C2H5 from alkanes, in the gas", "Ions by the loss of H from alkanes, in the gas", "Ions by the loss of CH3 from alkanes, in the gas"], "method": {"program": "PySCF 2.15.1, with density fitting. Our own code converges most of its orbitals, by direct minimisation, moves the atoms, and does some of its sums in a faster order.", "structures": "Relaxed in ωB97X-D3(BJ) and def2-TZVP (def2-SVP on C and H past 12 atoms), with core potentials beyond Kr, and with diffuse s and p functions for an anion. Differences of its forces gave the harmonic vibrations. Hirshfeld's charges and spins rest on spherical, spin-restricted Hartree–Fock atoms in their ground configurations, with fractional fillings.", "search": "A neutral's shapes, conformers and spins were searched with the learned potential OrbMol-v2, and then with DFT. Each ion was relaxed in its likely spins, first in def2-SVP, from the neutral's structure, from forms that the potential proposed and, with up to 8 atoms, from stretched and bent ones. It's the lowest form that any start reached, even if its bonds changed. Other isomers weren't searched for, and may lie lower.", "energies": "Differences of single points on those structures, with all electrons and scalar relativity (X2C), in x2c-TZVPPall with diffuse s, p and d functions (on H, x2c-TZVPall with a diffuse s). Each electronic state is the lowest found in ωB97X-D3(BJ), and the other methods start from it. Open shells are unrestricted, and so is a singlet where that was found to lower it. The main method is ωB97M-V, whose VV10 term is added after convergence, and B2GP-PLYP is a double hybrid. Each species has the spin that is lowest in ωB97M-V, unless all three other functionals put another lower. PBE0, and r²SCAN more so, tend to spread a hole or an extra electron too widely, which makes such ions too stable. An anion counts only if it holds its electron, in ωB97M-V and at its own structure, since the energy of one that doesn't depends on the basis.", "CCSD(T)": "On BHandHLYP's determinant of the same state, in x2c-QZVPPall with diffuse s to f functions (on H, x2c-TZVPPall with diffuse s and p). The empty orbitals are cut to the natural ones with fillings over about 10⁻⁴, and MP2 adds the rest. The valence is correlated, with the outer core of groups 1 to 12 and the filled d shell of groups 13 and 14. It isn't extrapolated to a complete basis.", "shared_terms": "Every method's value includes the same spin–orbit shift, from two-component X2C with Boettger's screening, in a split-valence basis, with 30% exact and 70% non-collinear Slater exchange, whose spin part is scaled where a transition metal's spin would otherwise change. In tests that scaling itself lowered a state by up to 0.14 eV (2% of an ionisation energy), and which states had it isn't recorded. The shift can also miss much of a degenerate level's lowering, which matters most in small radicals of heavy metals. Adiabatic values and thresholds are for 0 K, with the same unscaled zero-point energies. Vertical ones have none. An affinity is positive where the anion lies below the neutral.", "neutrals_whose_search_was_refined_in_PBE0-D3(BJ)_in_dft": ["nBu", "C2H5", "nPr", "CH3"]}, "checks_against_measurements": ["On 58 measured vertical ionisation energies of main-group molecules (all closed-shell, and mostly halides, hydrides and organics), ωB97M-V is off by a mean of 0.14 eV (1.3%), which passes the limit of 3% that was set beforehand, as do its trends. Its mean signed error is -0.7%, and its largest is 0.64 eV. Its differences between related molecules are 8% off, and 123 of the 123 that are clearly not zero have the right sign. The other methods' mean errors are PBE0-D3(BJ) 2.6% on 58, r²SCAN-D4 3.9% on 58, B2GP-PLYP-D3(BJ) 1.5% on 58, CCSD(T) 0.8% on 57.", "On 34 measured adiabatic ionisation energies of main-group molecules (mostly small hydrides, halides and alkyls, and none of Ga, In, Sn or Zn), ωB97M-V is off by a mean of 0.16 eV (1.6%), which passes the limit of 3% that was set beforehand, as do its trends. Its mean signed error is -1.5%, and its largest is 0.49 eV. Its differences between related molecules are 6% off, and 62 of the 63 that are clearly not zero have the right sign. The other methods' mean errors are PBE0-D3(BJ) 2.0% on 52, r²SCAN-D4 2.6% on 52, B2GP-PLYP-D3(BJ) 1.4% on 52, CCSD(T) 0.7% on 52. Cases that ωB97M-V was probably fitted to don't count for it.", "On 16 measured thresholds of dissociative ionisation (of halomethanes, three hydrides and three carbonyls), ωB97M-V is off by a mean of 0.25 eV (2.1%), which passes the limit of 3% that was set beforehand, as do its trends. Its mean signed error is -2.1%, and its largest is 0.86 eV. Its differences between related molecules are 8% off, and 20 of the 21 that are clearly not zero have the right sign. The other methods' mean errors are PBE0-D3(BJ) 0.8% on 16, r²SCAN-D4 2.1% on 16, B2GP-PLYP-D3(BJ) 4.0% on 16, CCSD(T) 1.0% on 14.", "Vertical affinities and the other thresholds have no check of their own."], "check_of_the_search": "120 of these molecules, of up to 25 atoms, were drawn at random and calculated again from other starts, with twice the search. Of 63 main-group ones, 59 kept their ionisation energies and adiabatic affinity within 0.05 eV (about 0.5% of an ionisation energy), and in 1 a value changed by over 0.2 eV or only one search found the ion. Of 57 with a transition metal, 54 kept their ionisation energies and adiabatic affinity within 0.05 eV (about 0.5% of an ionisation energy), and in none a value changed by over 0.2 eV or only one search found the ion.", "check_in_a_second_code": "Psi4 1.11 repeated ωB97M-V's single points for 56 small molecules drawn at random, from its own first guess and with no search for the electronic state. Of 99 adiabatic ionisation energies and affinities, 88 agree within 0.02 eV (about 0.2% of an ionisation energy, or 1% of an affinity), and 9 differ by over 0.1 eV. In 8 of those Psi4's total energies are the higher, as they would be if it stopped in a higher state. The median difference is 0.3 meV. ", "ionisation": {"vertical_ionisation_energy": {"eV": {"ωB97M-V": 10.86, "PBE0-D3(BJ)": 10.48, "r²SCAN-D4": 10.19, "B2GP-PLYP-D3(BJ)": 10.73, "CCSD(T)": 10.99}, "agreement": "They agree on its sign, and span 0.80 eV (7% of ωB97M-V's).", "of_which_eV": {"spin–orbit": 0.0}}, "adiabatic_ionisation_energy": {"eV": {"ωB97M-V": 9.87, "PBE0-D3(BJ)": 9.6, "r²SCAN-D4": 9.35, "B2GP-PLYP-D3(BJ)": 9.77, "CCSD(T)": 9.97}, "agreement": "They agree on its sign, and span 0.62 eV (6% of ωB97M-V's).", "of_which_eV": {"zero-point": -0.13, "spin–orbit": 0.0}}, "the_ion's_relaxation_from_the_neutral's_structure_in_ωB97M-V_eV": -0.87, "the_orbital_that_is_emptied_in_ωB97M-V": {"percent_on": {"C 2p": 89, "H 1s": 9}, "rms_radius_Å": 2.4, "without_that_electron_it_is_a": "doublet"}}, "attachment": {"notes": ["At the neutral's structure, n-C6H14⁻ isn't bound in these calculations, so no vertical affinity is given.", "No form of n-C6H14⁻ was found that holds its electron and lies less than 1 eV above n-C6H14, in ωB97X-D3(BJ) and without zero-point energy."]}, "breaking": {"a_threshold_is": "The least energy that an electron has to bring, for two parts at rest in their lowest forms. An ion can appear later than that, since no barrier or rate of breaking is calculated, and attachment happens only at the molecule's resonances, which aren't calculated either. A negative threshold means that the step gives out energy. To break a bond into neutrals or an ion pair, an electron usually has to excite the molecule first, which can take several eV more than the energy given. Only the breaks that are listed were calculated, and another, such as one within a ligand or the loss of H2 or HX, may need less.", "breaks": [{"parts": [{"species": "nBu", "name": "butyl radical", "spins": {"nBu": "doublet", "nBu⁺": "singlet", "nBu⁻": "singlet"}, "in_ωB97M-V_eV": {"adiabatic ionisation energy, to nBu⁺ (rearranged)": 6.95, "adiabatic electron affinity": -0.03}, "notes": ["nBu⁺ has 1 stretched or broken C–H bond (2.02 Å) and 1 new C–H contact at a bonding distance (1.11 Å)."]}, {"species": "C2H5", "name": "ethyl radical", "spins": {"C2H5": "doublet", "C2H5⁺": "singlet", "C2H5⁻": "singlet"}, "in_ωB97M-V_eV": {"adiabatic ionisation energy": 7.99, "adiabatic electron affinity": -0.24}}], "thresholds": [{"bond dissociation energy at 0 K": "n-C6H14 → nBu + C2H5", "eV": {"ωB97M-V": 3.72, "PBE0-D3(BJ)": 3.58, "r²SCAN-D4": 3.31, "B2GP-PLYP-D3(BJ)": 3.62, "CCSD(T)": 3.74}, "agreement": "They agree on its sign, and span 0.43 eV (12% of ωB97M-V's).", "of_which_eV": {"zero-point": -0.36, "spin–orbit": 0.0}}, {"dissociative ionisation": "e⁻ + n-C6H14 → nBu⁺ (rearranged) + C2H5 + 2 e⁻", "eV": {"ωB97M-V": 10.67, "PBE0-D3(BJ)": 10.62, "r²SCAN-D4": 10.41, "B2GP-PLYP-D3(BJ)": 10.66, "CCSD(T)": 10.87}, "agreement": "They agree on its sign, and span 0.46 eV (4% of ωB97M-V's).", "of_which_eV": {"zero-point": -0.36, "spin–orbit": 0.0}, "dissociation_energy_of_n-C6H14⁺_into_these_in_ωB97M-V_eV": 0.8}, {"dissociative ionisation": "e⁻ + n-C6H14 → nBu + C2H5⁺ + 2 e⁻", "eV": {"ωB97M-V": 11.72, "PBE0-D3(BJ)": 11.74, "r²SCAN-D4": 11.59, "B2GP-PLYP-D3(BJ)": 11.71, "CCSD(T)": 11.83}, "agreement": "They agree on its sign, and span 0.24 eV (2% of ωB97M-V's).", "of_which_eV": {"zero-point": -0.32, "spin–orbit": 0.0}, "dissociation_energy_of_n-C6H14⁺_into_these_in_ωB97M-V_eV": 1.85}, {"dissociative attachment": "e⁻ + n-C6H14 → nBu⁻ + C2H5", "eV": {"ωB97M-V": 3.75, "PBE0-D3(BJ)": 3.74, "r²SCAN-D4": 3.5, "B2GP-PLYP-D3(BJ)": 3.73, "CCSD(T)": 3.73}, "agreement": "They agree on its sign, and span 0.25 eV (7% of ωB97M-V's).", "of_which_eV": {"zero-point": -0.39, "spin–orbit": 0.0}}, {"dissociative attachment": "e⁻ + n-C6H14 → nBu + C2H5⁻", "eV": {"ωB97M-V": 3.97, "PBE0-D3(BJ)": 3.97, "r²SCAN-D4": 3.75, "B2GP-PLYP-D3(BJ)": 3.96, "CCSD(T)": 3.96}, "agreement": "They agree on its sign, and span 0.22 eV (6% of ωB97M-V's).", "of_which_eV": {"zero-point": -0.4, "spin–orbit": 0.0}}, {"ion pair": "e⁻ + n-C6H14 → nBu⁺ (rearranged) + C2H5⁻ + e⁻", "eV": {"ωB97M-V": 10.91, "PBE0-D3(BJ)": 11.01, "r²SCAN-D4": 10.85, "B2GP-PLYP-D3(BJ)": 11.0, "CCSD(T)": 11.09}, "agreement": "They agree on its sign, and span 0.24 eV (2% of ωB97M-V's).", "of_which_eV": {"zero-point": -0.4, "spin–orbit": 0.0}}]}, {"parts": [{"species": "CH3CHCH2CH2CH2CH3", "spins": {"CH3CHCH2CH2CH2CH3": "doublet", "CH3CHCH2CH2CH2CH3⁺": "singlet", "CH3CHCH2CH2CH2CH3⁻": "singlet"}, "in_ωB97M-V_eV": {"adiabatic ionisation energy": 6.9, "adiabatic electron affinity": -0.13}}, {"species": "H", "name": "hydrogen atom", "spins": {"H": "doublet", "H⁺": "singlet", "H⁻": "singlet"}, "in_ωB97M-V_eV": {"adiabatic ionisation energy": 13.45, "adiabatic electron affinity": 0.76}}], "thresholds": [{"bond dissociation energy at 0 K": "n-C6H14 → CH3CHCH2CH2CH2CH3 + H", "eV": {"ωB97M-V": 4.15, "PBE0-D3(BJ)": 3.99, "r²SCAN-D4": 3.91, "B2GP-PLYP-D3(BJ)": 4.08, "CCSD(T)": 4.18}, "agreement": "They agree on its sign, and span 0.27 eV (7% of ωB97M-V's).", "of_which_eV": {"zero-point": -0.41, "spin–orbit": 0.0}}, {"dissociative ionisation": "e⁻ + n-C6H14 → CH3CHCH2CH2CH2CH3⁺ + H + 2 e⁻", "eV": {"ωB97M-V": 11.06, "PBE0-D3(BJ)": 10.97, "r²SCAN-D4": 10.96, "B2GP-PLYP-D3(BJ)": 11.06, "CCSD(T)": 11.21}, "agreement": "They agree on its sign, and span 0.25 eV (2% of ωB97M-V's).", "of_which_eV": {"zero-point": -0.34, "spin–orbit": 0.0}, "dissociation_energy_of_n-C6H14⁺_into_these_in_ωB97M-V_eV": 1.19}, {"dissociative ionisation": "e⁻ + n-C6H14 → CH3CHCH2CH2CH2CH3 + H⁺ + 2 e⁻", "eV": {"ωB97M-V": 17.61, "PBE0-D3(BJ)": 17.62, "r²SCAN-D4": 17.52, "B2GP-PLYP-D3(BJ)": 17.66, "CCSD(T)": 17.78}, "agreement": "They agree on its sign, and span 0.26 eV (1% of ωB97M-V's).", "of_which_eV": {"zero-point": -0.41, "spin–orbit": 0.0}, "dissociation_energy_of_n-C6H14⁺_into_these_in_ωB97M-V_eV": 7.74}, {"dissociative attachment": "e⁻ + n-C6H14 → CH3CHCH2CH2CH2CH3⁻ + H", "eV": {"ωB97M-V": 4.28, "PBE0-D3(BJ)": 4.25, "r²SCAN-D4": 4.18, "B2GP-PLYP-D3(BJ)": 4.28, "CCSD(T)": 4.25}, "agreement": "They agree on its sign, and span 0.10 eV (2% of ωB97M-V's).", "of_which_eV": {"zero-point": -0.46, "spin–orbit": 0.0}}, {"dissociative attachment": "e⁻ + n-C6H14 → CH3CHCH2CH2CH2CH3 + H⁻", "eV": {"ωB97M-V": 3.39, "PBE0-D3(BJ)": 3.4, "r²SCAN-D4": 3.23, "B2GP-PLYP-D3(BJ)": 3.57, "CCSD(T)": 3.46}, "agreement": "They agree on its sign, and span 0.34 eV (10% of ωB97M-V's).", "of_which_eV": {"zero-point": -0.41, "spin–orbit": 0.0}}, {"ion pair": "e⁻ + n-C6H14 → CH3CHCH2CH2CH2CH3⁺ + H⁻ + e⁻", "eV": {"ωB97M-V": 10.29, "PBE0-D3(BJ)": 10.39, "r²SCAN-D4": 10.28, "B2GP-PLYP-D3(BJ)": 10.55, "CCSD(T)": 10.49}, "agreement": "They agree on its sign, and span 0.27 eV (3% of ωB97M-V's).", "of_which_eV": {"zero-point": -0.34, "spin–orbit": 0.0}}]}, {"parts": [{"species": "nPr", "name": "propyl radical", "spins": {"nPr": "doublet", "nPr⁺": "singlet", "nPr⁻": "singlet"}, "in_ωB97M-V_eV": {"adiabatic ionisation energy, to nPr⁺ (rearranged)": 7.09, "adiabatic electron affinity": -0.07}, "notes": ["nPr⁺ has 1 stretched or broken C–H bond (1.97 Å) and 1 new C–H contact at a bonding distance (1.12 Å).", "In the search's def2-SVP, the lowest form with the neutral's bonds is a singlet 0.4 eV higher, which may not be a minimum."]}], "thresholds": [{"bond dissociation energy at 0 K": "n-C6H14 → nPr + nPr", "eV": {"ωB97M-V": 3.73, "PBE0-D3(BJ)": 3.59, "r²SCAN-D4": 3.32, "B2GP-PLYP-D3(BJ)": 3.62, "CCSD(T)": 3.75}, "agreement": "They agree on its sign, and span 0.43 eV (12% of ωB97M-V's).", "of_which_eV": {"zero-point": -0.35, "spin–orbit": 0.0}}, {"dissociative ionisation": "e⁻ + n-C6H14 → nPr⁺ (rearranged) + nPr + 2 e⁻", "eV": {"ωB97M-V": 10.81, "PBE0-D3(BJ)": 10.79, "r²SCAN-D4": 10.57, "B2GP-PLYP-D3(BJ)": 10.81, "CCSD(T)": 11.03}, "agreement": "They agree on its sign, and span 0.46 eV (4% of ωB97M-V's).", "of_which_eV": {"zero-point": -0.35, "spin–orbit": 0.0}, "dissociation_energy_of_n-C6H14⁺_into_these_in_ωB97M-V_eV": 0.95}, {"dissociative attachment": "e⁻ + n-C6H14 → nPr⁻ + nPr", "eV": {"ωB97M-V": 3.8, "PBE0-D3(BJ)": 3.77, "r²SCAN-D4": 3.53, "B2GP-PLYP-D3(BJ)": 3.76, "CCSD(T)": 3.77}, "agreement": "They agree on its sign, and span 0.27 eV (7% of ωB97M-V's).", "of_which_eV": {"zero-point": -0.4, "spin–orbit": 0.0}}, {"ion pair": "e⁻ + n-C6H14 → nPr⁺ (rearranged) + nPr⁻ + e⁻", "eV": {"ωB97M-V": 10.89, "PBE0-D3(BJ)": 10.97, "r²SCAN-D4": 10.78, "B2GP-PLYP-D3(BJ)": 10.95, "CCSD(T)": 11.05}, "agreement": "They agree on its sign, and span 0.27 eV (2% of ωB97M-V's).", "of_which_eV": {"zero-point": -0.39, "spin–orbit": 0.0}}]}, {"parts": [{"species": "CH3CH2CHCH2CH2CH3", "spins": {"CH3CH2CHCH2CH2CH3": "doublet", "CH3CH2CHCH2CH2CH3⁺": "singlet", "CH3CH2CHCH2CH2CH3⁻": "singlet"}, "in_ωB97M-V_eV": {"adiabatic ionisation energy": 6.86, "adiabatic electron affinity": -0.02}}, {"species": "H", "name": "hydrogen atom", "spins": {"H": "doublet", "H⁺": "singlet", "H⁻": "singlet"}, "in_ωB97M-V_eV": {"adiabatic ionisation energy": 13.45, "adiabatic electron affinity": 0.76}}], "thresholds": [{"bond dissociation energy at 0 K": "n-C6H14 → CH3CH2CHCH2CH2CH3 + H", "eV": {"ωB97M-V": 4.17, "PBE0-D3(BJ)": 4.0, "r²SCAN-D4": 3.93, "B2GP-PLYP-D3(BJ)": 4.1, "CCSD(T)": 4.2}, "agreement": "They agree on its sign, and span 0.27 eV (6% of ωB97M-V's).", "of_which_eV": {"zero-point": -0.41, "spin–orbit": 0.0}}, {"dissociative ionisation": "e⁻ + n-C6H14 → CH3CH2CHCH2CH2CH3⁺ + H + 2 e⁻", "eV": {"ωB97M-V": 11.03, "PBE0-D3(BJ)": 10.94, "r²SCAN-D4": 10.94, "B2GP-PLYP-D3(BJ)": 11.03, "CCSD(T)": 11.18}, "agreement": "They agree on its sign, and span 0.24 eV (2% of ωB97M-V's).", "of_which_eV": {"zero-point": -0.35, "spin–orbit": 0.0}, "dissociation_energy_of_n-C6H14⁺_into_these_in_ωB97M-V_eV": 1.16}, {"dissociative ionisation": "e⁻ + n-C6H14 → CH3CH2CHCH2CH2CH3 + H⁺ + 2 e⁻", "eV": {"ωB97M-V": 17.62, "PBE0-D3(BJ)": 17.64, "r²SCAN-D4": 17.53, "B2GP-PLYP-D3(BJ)": 17.67, "CCSD(T)": 17.8}, "agreement": "They agree on its sign, and span 0.27 eV (2% of ωB97M-V's).", "of_which_eV": {"zero-point": -0.41, "spin–orbit": 0.0}, "dissociation_energy_of_n-C6H14⁺_into_these_in_ωB97M-V_eV": 7.76}, {"dissociative attachment": "e⁻ + n-C6H14 → CH3CH2CHCH2CH2CH3⁻ + H", "eV": {"ωB97M-V": 4.19, "PBE0-D3(BJ)": 4.15, "r²SCAN-D4": 4.07, "B2GP-PLYP-D3(BJ)": 4.17, "CCSD(T)": 4.15}, "agreement": "They agree on its sign, and span 0.12 eV (3% of ωB97M-V's).", "of_which_eV": {"zero-point": -0.47, "spin–orbit": 0.0}}, {"dissociative attachment": "e⁻ + n-C6H14 → CH3CH2CHCH2CH2CH3 + H⁻", "eV": {"ωB97M-V": 3.41, "PBE0-D3(BJ)": 3.42, "r²SCAN-D4": 3.25, "B2GP-PLYP-D3(BJ)": 3.59, "CCSD(T)": 3.48}, "agreement": "They agree on its sign, and span 0.34 eV (10% of ωB97M-V's).", "of_which_eV": {"zero-point": -0.41, "spin–orbit": 0.0}}, {"ion pair": "e⁻ + n-C6H14 → CH3CH2CHCH2CH2CH3⁺ + H⁻ + e⁻", "eV": {"ωB97M-V": 10.26, "PBE0-D3(BJ)": 10.35, "r²SCAN-D4": 10.26, "B2GP-PLYP-D3(BJ)": 10.52, "CCSD(T)": 10.46}, "agreement": "They agree on its sign, and span 0.26 eV (3% of ωB97M-V's).", "of_which_eV": {"zero-point": -0.35, "spin–orbit": 0.0}}]}, {"parts": [{"species": "CH3CH2CH2CH2CH2", "spins": {"CH3CH2CH2CH2CH2": "doublet", "CH3CH2CH2CH2CH2⁺": "singlet", "CH3CH2CH2CH2CH2⁻": "singlet"}, "in_ωB97M-V_eV": {"adiabatic ionisation energy, to CH3CH2CH2CH2CH2⁺ (rearranged)": 6.82, "adiabatic electron affinity": -0.02}, "notes": ["CH3CH2CH2CH2CH2⁺ has 1 stretched or broken C–H bond (2.05 Å) and 1 new C–H contact at a bonding distance (1.11 Å)."]}, {"species": "CH3", "name": "methyl radical", "spins": {"CH3": "doublet", "CH3⁺": "singlet", "CH3⁻": "singlet"}, "in_ωB97M-V_eV": {"adiabatic ionisation energy": 9.74, "adiabatic electron affinity": 0.05}}], "thresholds": [{"bond dissociation energy at 0 K": "n-C6H14 → CH3CH2CH2CH2CH2 + CH3", "eV": {"ωB97M-V": 3.8, "PBE0-D3(BJ)": 3.69, "r²SCAN-D4": 3.4, "B2GP-PLYP-D3(BJ)": 3.69, "CCSD(T)": 3.78}, "agreement": "They agree on its sign, and span 0.40 eV (11% of ωB97M-V's).", "of_which_eV": {"zero-point": -0.38, "spin–orbit": 0.0}}, {"dissociative ionisation": "e⁻ + n-C6H14 → CH3CH2CH2CH2CH2⁺ (rearranged) + CH3 + 2 e⁻", "eV": {"ωB97M-V": 10.62, "PBE0-D3(BJ)": 10.58, "r²SCAN-D4": 10.36, "B2GP-PLYP-D3(BJ)": 10.59, "CCSD(T)": 10.74}, "agreement": "They agree on its sign, and span 0.38 eV (4% of ωB97M-V's).", "of_which_eV": {"zero-point": -0.32, "spin–orbit": 0.0}, "dissociation_energy_of_n-C6H14⁺_into_these_in_ωB97M-V_eV": 0.76}, {"dissociative ionisation": "e⁻ + n-C6H14 → CH3CH2CH2CH2CH2 + CH3⁺ + 2 e⁻", "eV": {"ωB97M-V": 13.54, "PBE0-D3(BJ)": 13.68, "r²SCAN-D4": 13.56, "B2GP-PLYP-D3(BJ)": 13.46, "CCSD(T)": 13.59}, "agreement": "They agree on its sign, and span 0.22 eV (2% of ωB97M-V's).", "of_which_eV": {"zero-point": -0.34, "spin–orbit": 0.0}, "dissociation_energy_of_n-C6H14⁺_into_these_in_ωB97M-V_eV": 3.67}, {"dissociative attachment": "e⁻ + n-C6H14 → CH3CH2CH2CH2CH2⁻ + CH3", "eV": {"ωB97M-V": 3.82, "PBE0-D3(BJ)": 3.86, "r²SCAN-D4": 3.6, "B2GP-PLYP-D3(BJ)": 3.8, "CCSD(T)": 3.76}, "agreement": "They agree on its sign, and span 0.26 eV (7% of ωB97M-V's).", "of_which_eV": {"zero-point": -0.42, "spin–orbit": 0.0}}, {"dissociative attachment": "e⁻ + n-C6H14 → CH3CH2CH2CH2CH2 + CH3⁻", "eV": {"ωB97M-V": 3.75, "PBE0-D3(BJ)": 3.76, "r²SCAN-D4": 3.53, "B2GP-PLYP-D3(BJ)": 3.73, "CCSD(T)": 3.72}, "agreement": "They agree on its sign, and span 0.23 eV (6% of ωB97M-V's).", "of_which_eV": {"zero-point": -0.41, "spin–orbit": 0.0}}, {"ion pair": "e⁻ + n-C6H14 → CH3CH2CH2CH2CH2⁺ (rearranged) + CH3⁻ + e⁻", "eV": {"ωB97M-V": 10.57, "PBE0-D3(BJ)": 10.65, "r²SCAN-D4": 10.49, "B2GP-PLYP-D3(BJ)": 10.64, "CCSD(T)": 10.69}, "agreement": "They agree on its sign, and span 0.20 eV (2% of ωB97M-V's).", "of_which_eV": {"zero-point": -0.35, "spin–orbit": 0.0}}]}], "notes": ["In ωB97M-V the lowest dissociative ionisation here is e⁻ + n-C6H14 → CH3CH2CH2CH2CH2⁺ (rearranged) + CH3 + 2 e⁻, at 10.62 eV. It's the lowest in the other methods too.", "Of the thresholds given, the lowest whose ion keeps its own bonds is e⁻ + n-C6H14 → CH3CH2CHCH2CH2CH3⁺ + H + 2 e⁻, at 11.03 eV.", "In ωB97M-V the lowest dissociative attachment here is e⁻ + n-C6H14 → CH3CHCH2CH2CH2CH3 + H⁻, at 3.39 eV. It's the lowest in the other methods too."]}, "structures": [{"species": "n-C6H14", "spin": "singlet", "starts_relaxed": {"by the learned potential": 32, "by DFT": 3}, "in_ωB97X-D3(BJ)": {"parts": [{"part": "CH3", "count": 1, "distances_Å": {"C–H": [1.102, 1.103, 1.103]}, "Hirshfeld_charge_e": 0.0}, {"part": "CH2", "count": 4, "distances_Å": {"C–C": 1.528, "C–H": [1.105, 1.105]}, "Hirshfeld_charge_e": 0.0}, {"part": "CH3", "count": 1, "distances_Å": {"C–C": 1.528, "C–H": [1.102, 1.103, 1.103]}, "Hirshfeld_charge_e": 0.0}], "zero_point_energy_eV": 5.18, "atoms_Å": "C 0.000 0.000 0.000; C -1.343 0.305 0.661; C -2.542 -0.086 -0.203; C -3.891 0.216 0.450; C -5.090 -0.176 -0.414; C -6.433 0.130 0.247; H 0.845 0.291 0.643; H 0.104 0.540 -0.956; H 0.100 -1.077 -0.217; H -1.408 -0.221 1.630; H -1.404 1.383 0.898; H -2.484 -1.164 -0.441; H -2.480 0.441 -1.173; H -3.953 -0.311 1.420; H -3.949 1.294 0.688; H -5.029 -1.253 -0.651; H -5.025 0.351 -1.383; H -6.537 -0.411 1.203; H -6.533 1.206 0.465; H -7.278 -0.162 -0.396"}}, {"species": "n-C6H14⁺", "spin": "doublet", "⟨S²⟩_in_ωB97M-V": 0.75, "starts_relaxed": {"by the learned potential": 46, "by DFT": 3}, "in_ωB97X-D3(BJ)": {"parts": [{"part": "CH3", "count": 1, "distances_Å": {"C–H": [1.099, 1.099, 1.107]}, "Hirshfeld_charge_e": 0.17, "Hirshfeld_spin": 0.13}, {"part": "CH2", "count": 1, "distances_Å": {"C–C": 1.535, "C–H": [1.098, 1.098]}, "Hirshfeld_charge_e": 0.15, "Hirshfeld_spin": 0.17}, {"part": "CH2", "count": 1, "distances_Å": {"C–C": 1.599, "C–H": [1.097, 1.097]}, "Hirshfeld_charge_e": 0.18, "Hirshfeld_spin": 0.21}, {"part": "CH2", "count": 1, "distances_Å": {"C–C": 1.543, "C–H": [1.097, 1.097]}, "Hirshfeld_charge_e": 0.18, "Hirshfeld_spin": 0.21}, {"part": "CH2", "count": 1, "distances_Å": {"C–C": 1.599, "C–H": [1.098, 1.098]}, "Hirshfeld_charge_e": 0.15, "Hirshfeld_spin": 0.17}, {"part": "CH3", "count": 1, "distances_Å": {"C–C": 1.536, "C–H": [1.099, 1.099, 1.107]}, "Hirshfeld_charge_e": 0.17, "Hirshfeld_spin": 0.13}], "zero_point_energy_eV": 5.052, "atoms_Å": "C 0.000 0.000 0.000; C -1.291 0.347 0.755; C -2.449 -0.112 -0.248; C -3.700 0.270 0.572; C -4.857 -0.190 -0.431; C -6.148 0.161 0.322; H 0.815 0.310 0.682; H 0.104 0.560 -0.940; H 0.101 -1.077 -0.192; H -1.377 -0.207 1.699; H -1.375 1.424 0.952; H -2.377 -1.191 -0.434; H -2.373 0.446 -1.190; H -3.777 -0.288 1.514; H -3.773 1.349 0.759; H -4.775 -1.267 -0.626; H -4.770 0.362 -1.377; H -6.253 -0.396 1.263; H -6.248 1.239 0.511; H -6.963 -0.150 -0.360"}}], "run_times": ["search over shapes, conformers and spins, with the learned potential OrbMol-v2, 4 runs (16 to 20 atoms): 40 to 60 s each on 4 vCPUs (AMD EPYC).", "ωB97X-D3(BJ) relaxations of a neutral species, with its vibrations, and its single points in four functionals and with spin–orbit coupling, and its ions at that structure, its Hartree–Fock orbitals and its dipole in small fields, in PySCF, 3 runs (19 to 20 atoms): 355 to 533 s each on 8 vCPUs (AMD EPYC).", "CCSD(T) in a quadruple-zeta basis, in PySCF, 13 runs (19 to 20 atoms): 252 to 2,894 s each on 16 vCPUs (AMD EPYC, Intel Xeon).", "search over the ions' shapes, conformers and spins, with the learned potential OrbMol-v2, 8 runs (4 to 20 atoms): 24 to 377 s each on 4 vCPUs (AMD EPYC).", "ωB97X-D3(BJ) relaxations of a cation, with its vibrations, and its single points in four functionals and with spin–orbit coupling, in PySCF, 3 runs (19 to 20 atoms): 323 to 537 s each on 8 vCPUs (AMD EPYC).", "ωB97X-D3(BJ) relaxations of an anion, in PySCF (20 atoms): 85 s on 8 vCPUs (AMD EPYC).", "ωB97X-D3(BJ) relaxations of a neutral species, with its vibrations, and its single points in four functionals and with spin–orbit coupling, and its ions at that structure, its Hartree–Fock orbitals and its dipole in small fields, in PySCF, 6 runs (1 to 16 atoms): 6 to 612 s each on 4 vCPUs (AMD EPYC).", "CCSD(T) in a quadruple-zeta basis, in PySCF, 8 runs (13 to 16 atoms): 53 to 1,020 s each on 8 vCPUs (AMD EPYC).", "ωB97X-D3(BJ) relaxations of a cation, with its vibrations, and its single points in four functionals and with spin–orbit coupling, in PySCF, 6 runs (1 to 16 atoms): 4 to 622 s each on 4 vCPUs (AMD EPYC).", "ωB97X-D3(BJ) relaxations of an anion, with its vibrations, and its single points in four functionals and with spin–orbit coupling, in PySCF, 6 runs (1 to 16 atoms): 4 to 458 s each on 4 vCPUs (AMD EPYC, Intel Xeon).", "CCSD(T) in a quadruple-zeta basis, in PySCF, 12 runs (1 to 10 atoms): 4 to 177 s each on 4 vCPUs (AMD EPYC, Intel Xeon).", "ωB97X-D3(BJ) relaxations of an anion, with its vibrations, and its single points in four functionals and with spin–orbit coupling, in PySCF, 2 runs (19 atoms): 448 to 577 s each on 8 vCPUs (AMD EPYC)."]}